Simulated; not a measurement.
{"material": "amorphous As₄₄Se₅₆", "family": "selector and phase-change alloys", "design": {"base": "Se", "second": "As", "second_percent": 44, "third": null, "third_percent": 0, "fourth": null, "fourth_percent": 0}, "nominal_atomic_percent": {"As": 44.0, "Se": 56.0}, "method": "One cell of this glass, which learned potentials quenched from the melt and DFT then relaxed. One cell's values scatter about the glass's. The melts were cooled under a load, which was chosen to bring six trial glasses near their measured densities. So fast a quench leaves more disorder than a real glass has, and the composition may really crystallise or unmix. VASP then calculated the cells in r²SCAN+rVV10 at one k-point, without spin. A cell counts as relaxed if no force is over 0.15 eV/Å. A learned potential proposes how the ions follow a strain or a field, and directions in which it slides are pinned. That can leave one cell's modulus a fifth too high. The moduli are Voigt's averages, an upper bound. Neighbours are counted within 0.4 Å of the sum of their covalent radii but not across four-membered rings, and their means are over the atoms. The mean bond length averages each kind of bond's median. The formation energy is from the elements' crystals and molecules, whose runs had their own cutoff and k-meshes, with no correction. The electrons' responses are plain r²SCAN's. The spectrum is of independent electrons on a finer mesh, with the empty bands raised by HSE06's shift. Tauc's line is fitted where α is 100,000 to 400,000 per cm. The index is at 1550 nm, from that spectrum alone. The index leaves out the defects' absorption, below the Tauc gap or under 0.25 eV in r²SCAN. A nearly gapless cell's index can be a fifth from the others'.", "check_against_measurements": {"summary": "Against measurements on chalcogenide films and glasses, this method's mean error, and its root-mean-square error in a change, were: density 3% low and 4% (32 cases, and 1 with no value); Young's modulus 14% low and 20% (32 cases); index 7% high and 11% (18 cases); dielectric constant κ 4% high and 24% (8 cases, and 2 with no value); Tauc gap 22% low and 29% (27 cases). Over amorphous materials of all sorts, they were 1% high and 2% for 50 bond lengths, and 1% high and 13% for 53 coordination numbers. Between like materials the Tauc gap did no better than predicting no change. There were too few cases to judge dielectric constant κ. No formation energy or thermal conductivity was compared.", "properties": {"density": {"bar": "met", "least_change_taken_as_resolved": "10%"}, "Young's modulus": {"bar": "missed, with an error in a change of 20%, against a bar of 13% and 44% for predicting no change", "least_change_taken_as_resolved": "22%"}, "refractive index": {"bar": "missed, with an error in a change of 11%, against a bar of 3.5% and 22% for predicting no change", "least_change_taken_as_resolved": "13%"}, "mean bond length": {"bar": "missed, with an error in a change of 2.7% among films, against a bar of 2% and 22% for predicting no change", "least_change_taken_as_resolved": "4%"}, "mean coordination number": {"bar": "missed, with an error in a change of 13% (15% among films), against a bar of 10% and 69% for predicting no change", "least_change_taken_as_resolved": "17%"}}, "failed": {"Tauc gap, between like materials": "an error in a change of 29%, against a bar of 9% and 24% for predicting no change"}}, "atoms_in_the_cell": {"As": 44, "Se": 56}, "density_g_per_cm3": 4.366, "youngs_modulus_gpa": 14.44, "mean_coordination": 2.46, "mean_bond_length_angstrom": 2.429, "formation_energy_ev_per_atom": -0.021, "bulk_modulus_gpa": 12.979, "shear_modulus_gpa": 5.492, "failures": [], "structure_from_the_learned_potential": {"cubic_cell_side_angstrom": 14.221, "positions_angstrom": {"As": [[10.378, 8.723, 12.279], [5.109, 4.103, 11.98], [3.958, 0.482, 8.45], [13.144, 1.017, 7.418], [11.326, 8.881, 0.331], [11.052, 5.614, 9.912], [13.804, 7.772, 8.96], [4.452, 3.698, 3.572], [4.096, 9.974, 12.928], [1.636, 13.031, 14.19], [5.458, 0.357, 3.197], [10.603, 1.048, 1.973], [12.247, 12.27, 8.631], [12.613, 11.704, 4.98], [6.751, 3.381, 0.857], [13.009, 6.429, 3.114], [5.936, 0.694, 9.976], [4.327, 3.706, 8.334], [1.686, 0.86, 5.038], [1.052, 8.393, 4.636], [9.961, 9.362, 3.797], [8.727, 8.395, 6.902], [2.308, 4.78, 4.198], [2.56, 0.373, 11.418], [9.057, 11.237, 10.843], [4.838, 6.149, 8.644], [13.128, 13.212, 2.159], [5.991, 10.175, 1.736], [0.407, 9.576, 12.411], [3.285, 7.634, 5.357], [9.837, 2.943, 7.763], [1.09, 4.96, 8.63], [4.735, 13.214, 1.191], [5.813, 11.562, 10.001], [11.416, 1.61, 10.744], [1.19, 10.001, 6.509], [8.845, 6.612, 1.776], [5.213, 0.914, 6.329], [8.534, 5.684, 9.595], [0.962, 4.095, 2.21], [9.531, 1.477, 13.992], [7.944, 1.996, 4.844], [10.768, 14.181, 12.518], [6.389, 6.948, 3.87]], "Se": [[2.005, 12.308, 11.908], [0.42, 9.774, 9.973], [12.963, 4.014, 3.145], [0.161, 13.363, 8.391], [6.729, 12.109, 0.433], [11.064, 13.997, 7.366], [13.929, 6.596, 5.393], [11.316, 10.812, 11.507], [6.663, 8.637, 5.575], [7.887, 0.091, 3.281], [8.158, 9.822, 12.561], [10.751, 3.522, 13.771], [10.92, 6.505, 0.511], [4.825, 13.153, 5.026], [7.542, 0.755, 6.93], [0.799, 11.778, 4.908], [11.789, 4.374, 7.972], [4.889, 0.446, 12.107], [8.683, 13.528, 11.552], [2.003, 3.194, 5.933], [8.66, 4.142, 2.122], [8.772, 10.809, 7.318], [4.929, 4.848, 1.497], [13.614, 12.201, 0.033], [10.229, 2.465, 5.103], [7.208, 4.593, 13.042], [9.378, 2.732, 10.421], [2.601, 6.843, 8.269], [3.813, 11.215, 2.132], [5.718, 5.033, 5.179], [1.525, 1.141, 13.447], [3.775, 12.358, 8.894], [0.031, 6.01, 10.55], [9.82, 6.896, 3.968], [10.747, 12.865, 2.038], [4.69, 9.524, 10.572], [8.302, 4.794, 7.397], [9.16, 9.648, 1.573], [12.545, 3.003, 12.335], [4.26, 7.847, 3.141], [12.178, 10.451, 6.997], [6.157, 3.153, 9.89], [5.105, 6.302, 11.062], [13.465, 0.912, 5.041], [6.502, 11.33, 7.677], [2.089, 1.006, 2.766], [2.378, 8.293, 12.978], [13.162, 7.794, 12.838], [2.527, 3.519, 9.905], [5.559, 8.526, 14.217], [12.962, 1.284, 1.477], [11.408, 7.87, 9.126], [0.769, 6.49, 1.711], [3.564, 9.9, 6.222], [7.923, 7.972, 9.125], [12.363, 9.777, 3.469]]}}, "structure_relaxed_by_dft": {"cubic_cell_side_angstrom": 14.319, "positions_angstrom": {"As": [[10.434, 9.505, 12.118], [5.146, 4.094, 12.016], [4.22, 0.504, 8.354], [12.855, 0.516, 7.852], [11.21, 9.219, 0.132], [11.303, 5.753, 10.375], [13.952, 7.829, 9.142], [4.443, 3.65, 3.667], [4.032, 9.968, 12.945], [1.447, 13.344, 14.073], [5.439, 0.21, 2.925], [11.23, 1.467, 2.159], [12.182, 11.573, 8.65], [12.627, 11.715, 5.035], [6.781, 3.539, 1.044], [13.46, 6.654, 2.563], [6.149, 0.678, 9.933], [4.324, 3.685, 8.397], [1.407, 0.764, 5.752], [1.218, 8.548, 4.489], [10.058, 9.802, 3.522], [8.814, 8.21, 7.068], [2.286, 4.717, 4.363], [2.632, 0.353, 11.23], [8.796, 12.172, 11.048], [4.944, 6.12, 8.644], [13.413, 13.042, 2.044], [5.907, 10.077, 1.651], [0.384, 9.636, 12.622], [3.359, 7.693, 5.418], [10.367, 2.875, 8.178], [1.157, 5.108, 8.847], [4.394, 13.036, 1.133], [5.774, 11.56, 10.011], [11.566, 1.25, 11.282], [1.167, 9.989, 6.501], [8.567, 7.147, 1.557], [5.391, 1.029, 6.2], [8.79, 5.572, 9.911], [1.144, 3.994, 2.244], [9.559, 1.963, 0.372], [7.929, 1.621, 4.224], [10.482, 0.121, 13.255], [6.57, 6.844, 4.12]], "Se": [[1.956, 12.459, 11.866], [0.273, 9.906, 10.139], [13.112, 4.266, 2.696], [14.188, 12.954, 8.576], [6.366, 12.034, 0.235], [10.907, 13.438, 7.656], [13.969, 6.804, 4.941], [11.116, 11.843, 11.624], [6.672, 8.434, 5.932], [7.764, 13.933, 2.865], [8.113, 10.235, 12.335], [10.815, 3.815, 13.805], [10.17, 7.062, 14.03], [4.68, 13.4, 4.928], [7.756, 0.672, 6.478], [0.73, 11.87, 5.032], [12.227, 4.266, 8.708], [4.957, 0.39, 11.99], [8.249, 14.066, 12.528], [2.006, 3.146, 6.172], [8.636, 4.705, 2.072], [8.895, 10.624, 7.561], [4.814, 4.839, 1.597], [13.391, 12.921, 13.966], [10.301, 2.081, 4.277], [7.173, 4.569, 13.203], [9.612, 2.348, 10.432], [2.732, 6.922, 8.386], [3.694, 11.016, 2.227], [5.803, 4.862, 5.315], [1.708, 1.288, 13.261], [3.854, 12.481, 8.791], [0.172, 6.162, 10.816], [10.061, 7.346, 3.451], [11.025, 13.403, 2.294], [4.522, 9.59, 10.556], [8.735, 4.58, 7.723], [9.151, 10.22, 1.36], [12.652, 2.809, 12.773], [4.524, 7.819, 3.298], [12.238, 10.036, 6.687], [6.244, 3.156, 9.931], [5.314, 6.283, 11.068], [13.373, 0.927, 5.444], [6.65, 11.291, 7.745], [2.033, 0.418, 3.425], [2.341, 8.257, 12.893], [13.208, 7.899, 13.088], [2.577, 3.578, 10.047], [5.515, 8.477, 14.169], [0.152, 0.998, 2.136], [11.539, 7.836, 9.227], [1.368, 6.321, 1.595], [3.567, 9.969, 6.274], [7.979, 7.737, 9.286], [12.434, 10.174, 3.109]]}}, "run_times": ["melt and quench on a learned NEP in LAMMPS, and an anneal on PET-MAD-S 1.6, 6 runs (100 atoms): 860 to 1,856 s each on 4 vCPUs (AMD EPYC).", "r²SCAN+rVV10 relaxation in VASP, 6 runs (100 atoms): 531 to 1,775 s each on 16 vCPUs (AMD EPYC, Intel Xeon).", "r²SCAN response to a field in VASP, with no result: 99 s on 16 vCPUs (AMD EPYC).", "r²SCAN+rVV10 elastic constants in VASP, 6 runs (100 atoms): 519 to 1,074 s each on 16 vCPUs (AMD EPYC, Intel Xeon).", "HSE06 levels in VASP, 4 runs (100 atoms): 173 to 224 s each on 16 vCPUs (AMD EPYC, Intel Xeon).", "r²SCAN optical spectrum in VASP, 4 runs (100 atoms): 386 to 587 s each on 16 vCPUs (AMD EPYC, Intel Xeon).", "r²SCAN response to a field in VASP, 3 runs (100 atoms): 964 to 2,015 s each on 16 vCPUs (AMD EPYC, Intel Xeon).", "r²SCAN+rVV10 force constants in VASP, 3 runs (100 atoms): 445 to 616 s each on 16 vCPUs (AMD EPYC)."]}